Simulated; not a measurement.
{"formula": "NbW14Mo", "space_group": "Cmmm", "property": "orbital make-up of the electronic states", "method": {"name": "r²SCAN, with Löwdin's projections of the states", "program": "our DFT code", "known_error": "In our tests on 61 crystals, our DFT code and VASP agreed within 0.05 eV on a centre and 1 point on a share nine times in ten, but another choice of orbitals often changes a share by 10 to 60% of itself, and typically moves a centre by 0.1 eV, or by 0.3 for an early metal's d and 0.7 for a metal's p."}, "notes": ["Our DFT code projects the states on free atoms' orbitals, made orthogonal by Löwdin's method, and our own script averages over energy, so counts and shares are approximate.", "A shell's centre is the mean energy of the middle 80% of its filled states, over all its element's atoms, and its marks are the means around their 10% and 90% points. Its count includes its share of the bonds, so a formally empty shell has one too.", "Energies are from the Fermi level, and states are counted down to −17 eV. A shell may have gaps between its marks, so its centre is a mean and needn't be a level. Weight in a distant band can pull a mark far out, and the centre too.", "Densities of states are of both spins, and are converged to about 5%, except beside narrow peaks and in dips. Those at the Fermi level are averaged over about 0.1 eV, so beside a steep edge they take in its tail.", "The rest of the states lies in shells that aren't named, such as most elements' outer s, or in no orbital, as between the atoms. Most metals' empty p shells aren't projected on, so their neighbours' counts and shares take in part of that weight.", "These states are calculated without spin–orbit coupling, which would split W 5d."], "structure": {"cell": {"a": 6.347, "b": 8.978, "c": 8.98}, "sites": [["Nb", "2a", 0, 0, 0], ["W", "2c", 0.5, 0, 0.5], ["W", "2d", 0, 0, 0.5], ["W", "4e", 0.25, 0.25, 0], ["W", "4f", 0.25, 0.25, 0.5], ["W", "8n", 0, 0.25, 0.2507], ["W", "8o", 0.2511, 0, 0.2517], ["Mo", "2b", 0.5, 0, 0]], "relaxed_in": "r²SCAN", "starting_structure": "a calculated one from the Alexandria database"}, "values": {"filled_shells": {"Nb 4d": {"electrons_per_atom": 4.3, "centre_eV": -2.81, "lower_mark_eV": -5.2, "upper_mark_eV": -1.1}, "W 5d": {"electrons_per_atom": 4.9, "centre_eV": -3.11, "lower_mark_eV": -5.3, "upper_mark_eV": -1.3}, "Mo 4d": {"electrons_per_atom": 5.2, "centre_eV": -3.0, "lower_mark_eV": -5.1, "upper_mark_eV": -1.2}}, "states_at_the_fermi_level_per_eV_per_atom": 0.34, "mean_states_per_eV_per_atom_in_ranges_from_the_fermi_level": {"−1.5 to 0 eV": 0.52, "−0.3 to 0 eV": 0.4, "0 to 0.3 eV": 0.44, "0 to 1.5 eV": 0.62}, "shares_at_the_fermi_level_percent": {"W 5d": 73, "Mo 4d": 6, "Nb 4d": 5, "the rest": 16}, "states_at_the_fermi_level_per_eV_per_atom_of_its_element": {"Nb 4d": 0.28, "W 5d": 0.28, "Mo 4d": 0.33}}, "ground_state": {"method": "r²SCAN", "program": "our DFT code", "energy_above_hull_meV_per_atom": 4, "magnetic_order": "none"}, "notes_on_the_results": {"notes": ["Within 1.5 eV of the Fermi level the density of states, per eV and atom and averaged over about 0.1 eV, is highest (1.08) at the lower end of that range. Within 1.5 eV of the Fermi level it is lowest (0.30) at −0.50 eV."]}, "run_times": {"this_property": ["Our DFT code, r²SCAN single point with density of states (16 atoms, 196 k-points, 1,352-point k-mesh for the density of states): 50 s on 16 vCPUs (AMD EPYC)."]}}